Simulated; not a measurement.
{"material": "amorphous Si₇₁Ge₁₅Al₁₄ oxide", "nominal_atomic_percent": {"Al": 4.78, "Ge": 5.12, "O": 65.87, "Si": 24.23}, "how_its_cells_were_made": "The learned potential PET-MAD-S 1.6 cooled 6 melts of about 99 atoms (starting temperature 3900 to 4400 K) at 86 to 97 K/ps, with its pressure corrected to DFT's, to 45% of their starting temperature, and then to 300 K in a few ps. VASP, in r²SCAN+rVV10 without spin, then relaxed each glass's atoms and volume at 0 K. Springs kept the hot anions from pairing. So fast a quench leaves more disorder than a real glass has, and the composition may really crystallise or unmix.", "cell": "Number 1 of 6. One cell's values scatter about the glass's.", "atoms_in_the_cell": {"Al": 4, "Ge": 5, "O": 64, "Si": 24}, "structure": {"method": "A learned potential's quench, last relaxed in r²SCAN+rVV10 by our DFT code.", "cubic_cell_side_angstrom": 11.474, "positions_angstrom": {"Al": [[9.44, 10.59, 1.13], [8.23, 8.47, 11.21], [9.87, 10.52, 6.55], [2.28, 4.01, 7.56]], "Ge": [[2.17, 7.6, 1.16], [10.32, 4.08, 3.28], [6.17, 8.8, 9.29], [5.32, 7.23, 6.39], [4.25, 1.59, 7.81]], "O": [[4.23, 1.94, 1.68], [9.86, 9.06, 0.17], [0.48, 3.46, 10.71], [5.71, 5.5, 6.51], [6.52, 3.85, 4.36], [11.29, 0.8, 3.05], [10.15, 2.13, 6.96], [6.02, 7.68, 4.84], [6.36, 3.87, 9.02], [8.81, 0.41, 2.3], [3.07, 10.66, 11.24], [5.99, 10.45, 9.96], [6.7, 5.92, 2.85], [4.83, 3.17, 10.99], [2.81, 1.88, 3.87], [8.67, 4.18, 2.73], [11.1, 11.09, 0.78], [1.61, 1.56, 1.45], [9.3, 9.21, 5.6], [5.95, 1.73, 7.51], [3.14, 11.18, 2.4], [11.46, 3.97, 1.94], [5.26, 7.86, 10.5], [5.83, 8.4, 7.62], [1.19, 2.89, 8.27], [3.36, 1.15, 6.4], [11.31, 9.08, 9.41], [4.45, 5.48, 9.71], [8.36, 7.89, 3.52], [5.29, 10.34, 1.09], [3.07, 6.57, 0.09], [2.03, 10.35, 8.81], [10.48, 2.02, 0.76], [7.83, 8.45, 9.56], [7.91, 5.87, 5.17], [3.85, 3.29, 8.44], [10.4, 6.53, 1.82], [1.47, 6.75, 2.51], [3.15, 7.64, 9.08], [9.05, 11.37, 7.79], [0.86, 1.53, 5.56], [0.01, 10.41, 7.09], [2.55, 3.57, 5.92], [7.59, 3.65, 6.72], [6.33, 1.09, 0.21], [7.76, 10.18, 0.41], [1.31, 8.2, 7.39], [10.68, 6.85, 10.72], [3.34, 8.74, 1.7], [9.94, 0.34, 5.1], [9.89, 9.94, 3.11], [1.62, 1.12, 10.21], [10.69, 1.46, 9.39], [1.0, 8.52, 0.27], [10.21, 2.84, 4.47], [11.04, 7.91, 3.99], [8.25, 6.86, 0.37], [2.04, 5.66, 7.81], [6.39, 3.43, 1.68], [8.27, 2.16, 8.79], [11.11, 5.4, 4.08], [3.6, 7.33, 6.44], [9.71, 4.58, 0.1], [3.96, 0.58, 9.17]], "Si": [[9.7, 6.18, 0.39], [2.51, 7.17, 7.65], [0.63, 2.25, 9.61], [10.77, 1.8, 5.54], [7.22, 6.88, 4.07], [5.49, 2.39, 0.79], [3.68, 10.23, 1.21], [6.91, 4.69, 5.71], [7.05, 2.83, 8.0], [9.55, 1.34, 8.26], [0.09, 0.99, 1.44], [4.88, 3.96, 9.61], [7.06, 4.31, 2.87], [9.89, 0.1, 3.43], [11.42, 6.64, 3.07], [9.63, 8.67, 4.14], [0.79, 9.53, 8.16], [3.97, 6.91, 10.26], [6.32, 10.94, 0.02], [2.63, 11.4, 9.87], [2.92, 1.31, 2.37], [2.39, 2.06, 5.41], [11.15, 8.4, 10.85], [10.9, 3.54, 0.46]]}}, "density": {"method": "The volume that VASP's r²SCAN+rVV10 gave after the learned potential's quench.", "known_error": "It was 4% from the measured density (root mean square) in 45 oxide glasses and dense films.", "g_per_cm3": 2.38}, "thermal_conductivity": {"method": "Calculated by the harmonic theory of Allen and Feldman, in r²SCAN+rVV10 without spin, by our plane-wave PAW DFT code. That relaxed the cell's atoms again at its volume, to 0.003 eV/Å, and found its force constants by perturbation theory, at 500 eV and Γ. They were interpolated to 4×4×4 wavevectors, with the long-ranged forces of the Born charges. A mode's diffusivity sums its couplings to the others by the heat flux, and we gave that sum's delta function a Gaussian's standard deviation of 1.5 meV, which is four spacings of the lower half of the modes. The modes have Bose–Einstein statistics, and the structure is frozen at every temperature. Anharmonicity, the long free paths of sound waves, any electrons' heat and a film's interfaces are left out.", "known_error": "It usually reads low, and it failed its check on films. For about 55 bulk oxide glasses at room temperature, it gave a median 0.8 of the measured value, and 0.65 to 1.1 for eight in ten. About a quarter of those were measured as diffusivities, which we multiplied by our own heat capacities. For 19 oxide and nitride films the median was 0.8 too, but that range was 0.5 to 1.6, and it predicted the changes between one laboratory's films no better than assuming none. In–Zn and In–Ga–Zn oxides read 0.45 to 0.75, and no oxide of Hf or Zr could be checked. Other temperatures are nearly unchecked, and the cold values can be much lower still, as Si₃N₄'s was at 100 K.", "at_300_k_w_per_m_k": 0.744, "along_x_y_and_z_at_300_k_w_per_m_k": [0.707, 0.815, 0.709], "by_temperature_w_per_m_k": {"100 K": 0.4, "150 K": 0.537, "200 K": 0.629, "250 K": 0.695, "300 K": 0.744, "400 K": 0.813, "500 K": 0.857, "600 K": 0.886}}, "dielectric_response": {"method": "Perturbation theory in r²SCAN+rVV10 by our DFT code, on a shifted 2×2×2 mesh, with the ions' part from the harmonic modes at Γ. One soft mode can dominate that part in a cell.", "known_error": "These weren't themselves checked against measurements. In 356 oxide cells both constants were a median 2% above those of a method in VASP, whose static constant erred by about 25% against measured oxides. That one was 1.6 to 1.8 times too high for five of nine films with much La or Zr, and only 0.4 to 0.6 of the four highest measured constants, those of Nb₂O₅, SrTa₂O₆, LaLuO₃ and a bismuth borate.", "electronic_dielectric_constant": 2.18, "static_dielectric_constant": 4.05, "mean_born_charges_e": {"Al": 2.61, "Ge": 3.13, "O": -1.6, "Si": 3.17}}, "run_times": ["r²SCAN+rVV10 relaxation, perturbation theory with a field and Allen–Feldman sums in our DFT code (97 atoms): 480 s on 16 vCPUs (AMD EPYC)."]}